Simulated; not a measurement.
{"formula": "Ti", "space_group": "P6/mmm", "property": "Bader charges", "method": {"name": "r²SCAN, with Bader's analysis of the density", "program": "our DFT code", "known_error": "In our tests on over 100 crystals, our DFT code's and VASP's mean charges of an element differed by 0.01 e in the median, and by about 0.3 e at most, in perchlorates, where our DFT code's match a calculation with all the electrons."}, "notes": ["Sites are numbered by element in the order of the structure's list, and are given only where an element's atoms differ by 0.05 e or more.", "A Bader charge is not an oxidation state: in a salt it's usually smaller, and in an alloy it also counts how the atoms share the space.", "Our own script averages the atoms' charges, and gives any maximum of the density on a bond between two like atoms of a non-metal or metalloid to those atoms.", "Electrons between the atoms, as in an electride, count as an atom's unless the density has a maximum there."], "values": {"mean_charges_e": {"Ti": 0.07}, "charges_of_unlike_sites_e": {"Ti1": 0.67, "Ti2": -0.23}, "mean_basin_volumes_Å3": {"Ti": 16.6}, "electrons_outside_the_atoms_per_formula_unit": 0.07}, "structure": {"cell": {"a": 4.568, "c": 2.825}, "sites": [["Ti", "1a", 0, 0, 0], ["Ti", "2d", "1/3", "2/3", 0.5]], "relaxed_in": "r²SCAN", "starting_structure": "a calculated one from the Materials Project"}, "ground_state": {"method": "r²SCAN", "program": "our DFT code", "energy_above_hull_meV_per_atom": 6, "magnetic_order": "none"}, "notes_on_the_results": {"notes": ["The density has maxima away from the nuclei, whose 0.07 electrons per formula unit belong to no atom.", "The basins leave out 2% of the cell, where the density is under 0.001 electrons per bohr³ or belongs to no atom.", "The remaining notes are on the crystal's structure and ground state.", "The crystal lies 6 meV per atom above another structure of this formula, one from the Materials Project in space group P6/mmm, which starts out like this one and relaxes to a lower minimum."]}, "run_times": {"this_property": ["Our DFT code, r²SCAN single point with Bader charges (3 atoms, 5,175 k-points): 13 s on 4 vCPUs (AMD EPYC)."]}}